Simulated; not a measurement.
{"formula": "SiC", "space_group": "F-43m", "property": "point defect", "of": {"defect": "Sr on Si's site"}, "method": {"name": "r²SCAN supercell at one k-point, searched from several starting structures in PBEsol, corrected for its size, and set against HSE06's band edges, with the energies of the states that are stable or nearly so from a larger supercell of 144 atoms", "program": "VASP 6.6.1, with our DFT code for the band edges and the permittivity, and pydefect 0.10.1 for the correction", "known_error": "This sort of defect wasn't checked systematically, but donors' levels deeper than 0.1 eV were 0.4 eV from measured ones on average, and anion vacancies' 0.6 eV; formation energies were 0.5 eV off for Schottky and Frenkel pairs, nearly all in halides, and a like calculation of neutral oxygen vacancies was 0.8 eV off; those tests had no larger supercell."}, "notes": ["Each charge's spin was chosen at a k-point that splits degenerate levels, and in PBEsol unless another came close there, so a higher one may be the true one. Only the nearest neighbours are listed, so longer bonds may be left out.", "The remaining notes are on the crystal's structure and ground state.", "The gap in r²SCAN is typically 20 to 30% too narrow, by our tests."], "caution": "Some of these results are doubtful; see the notes after them.", "structure": {"cell": {"a": 4.356}, "sites": [["Si", "4a", 0, 0, 0], ["C", "4c", 0.25, 0.25, 0.25]], "relaxed_in": "r²SCAN", "starting_structure": "a measured one from the Crystallography Open Database"}, "values": {"host_band_gap_eV": 2.23, "stable_charges": [2, 1, 0, -1], "transition_levels": [{"charges": "+2/+1", "above_valence_band_eV": 0.65, "below_conduction_band_eV": 1.58}, {"charges": "+1/0", "above_valence_band_eV": 1.18, "below_conduction_band_eV": 1.05}, {"charges": "0/-1", "above_valence_band_eV": 1.69, "below_conduction_band_eV": 0.54}], "formation_energy_with_fermi_level_at_valence_band_top_eV": {"+2": 5.91, "+1": 6.56, "0": 7.74, "-1": 9.42, "-2": 11.67}, "formation_energy_with_fermi_level_in_mid_gap_eV": 7.68, "growth_for_these_energies": {"favours_the_defect": "most", "chemical_potentials_from_elements_at_0_K_eV": {"Sr": -0.51, "Si": -0.59}, "in_equilibrium_with": ["solid SrC₆ from the Materials Project", "solid SrSi from the Materials Project"]}, "unpaired_electrons": {"+2": 4, "+1": 3, "0": 2, "-1": 1}, "capture_of_a_carrier": {"charge_before": 0, "captures": "hole", "zero_phonon_line_eV": 1.18, "relaxation_energy_eV": 0.4, "mean_phonon_energy_meV": 71, "huang_rhys_factor": null, "classical_barrier_to_nonradiative_capture_eV": 0.38, "emission_peak_if_radiative_eV": 0.78, "emission_width_at_300_K_eV": 0.42}}, "ground_state": {"method": "r²SCAN", "program": "our DFT code", "energy_above_hull_meV_per_atom": 0, "magnetic_order": "none"}, "notes_on_the_results": {"notes": ["Charges from +2 to −2 were calculated, in a supercell of 72 atoms whose images lie 9.7 Å apart. There, at one mean-value k-point, away from Γ, VASP relaxed 18 defect structures with PBEsol, and then, with r²SCAN, the best at each charge that the defect held. A relaxation stops, often at its first step in the second functional, once it is predicted to gain under 4 meV more in the first or 8 meV in the second, and that gain is counted. One that runs out of steps may have up to 50 meV left. The size correction (after Kumagai and Oba) uses a static permittivity of 9.8.", "Aligned by the mean electrostatic potential, HSE06's valence-band top lies 0.50 eV below r²SCAN's, and its conduction-band bottom 0.01 eV above r²SCAN's, whose gap is 1.72 eV with the supercell's settings. Unless it is said below, a deep level stays put while those edges move, so its depth changes by that edge's shift.", "With r²SCAN, VASP also relaxed the states that are stable or nearly so in a larger supercell, of 144 atoms whose images lie 12.7 Å apart, and corrected them likewise. That changed their energies by −0.06 eV at +2, +0.02 eV at +1, 0.00 eV at 0, +0.02 eV at −1 and −0.07 eV at −2. The results include those changes, while the structures, the relaxation that follows a capture and any other state's energy are the first cell's. Counting from the valence-band top, the first cell alone gave (+2/+1) at 0.57 eV; (+1/0) at 1.20 eV; (0/−1) at 1.66 eV.", "At a charge of −1, with one unpaired electron and 57% of the atoms' spin on one C, it has 4 C at 2.29 to 2.32 Å, where Si had 4 C at 1.89 Å. At a charge of 0, with two unpaired electrons and 70% of the atoms' spin on two C and one Sr, it has 4 C at 2.30 to 2.35 Å, where Si had 4 C at 1.89 Å. At a charge of +1, with three unpaired electrons and 70% of the atoms' spin on three C and one Sr, it has 4 C at 2.33 Å, where Si had 4 C at 1.89 Å. At a charge of +2, with four unpaired electrons and 70% of the atoms' spin on four C and one Sr, it has 4 C at 2.34 Å, where Si had 4 C at 1.89 Å.", "At a charge of 0 the defect can capture a hole from the valence-band top, which frees 1.18 eV. The atoms then move, by 3.2 amu^½ Å in mass-weighted distance, and give 0.40 eV to phonons, so the emission peaks at 0.78 eV. Of that relaxation, 0.10 eV is the correction for the cell's size, mostly for the ions' polarisation beyond it. The motion and its forces are only those within the cell. By the forces that set off that motion, the phonons' mean energy is 71 meV, and so the Huang–Rhys factor is 5.6. That makes the band 0.40 eV wide at half its height in the cold, and 0.42 eV at 300 K. The two states' parabolas cross 0.38 eV up, which is the classical barrier to capture without light. Any error in HSE06's gap passes into these energies. Stiff modes rule the phonons' mean energy, and far softer ones the atoms' motion, so that Huang–Rhys factor can't be trusted. In our tests in GaN, this method's emission peaks were 0.15 to 0.9 eV too low.", "The supercell's shape and volume were held, and the strain around this Sr reaches its images, so the formation energies may be too high or too low.", "The functionals r²SCAN and HSE06 agree that this defect can turn positive (a donor level) or negative (an acceptor level), but not on its charges: in r²SCAN it is stable at a charge of +2, +1, 0 and −1; in HSE06 at +2, +1, 0, −1 and −2. A level counts here however deep it is, and needn't dope the crystal. Of the levels that can be compared, (+2/+1) differs most: r²SCAN and HSE06 put it 29% and 21% of the way up their gaps, and differ by 8% of the gap. These results aren't independent: the hybrid starts from r²SCAN's structures and spins and tries no other charge, and r²SCAN takes HSE06's band edges. The defect wasn't calculated in DD-RSH-CAM.", "Across a series of dopants on Si's site in this crystal, r²SCAN, HSE06 and DD-RSH-CAM mostly agree on the trend of the levels that all three give as values. Among 16 dopants, 63 pairs of those levels have the same charges and lie at least 5% of the gap apart in some functional, and all three put 58 of these pairs in the same order. That leaves out any level that one of them doesn't settle, on which they may agree less. On whether a dopant can turn positive, negative, both or neither anywhere in the gap, they agree for 14 of the 20 whose stable charges all three give."]}, "run_times": {"this_property": ["Our DFT code, r²SCAN single point (2 atoms, 432 k-points): 3 s on 4 vCPUs (AMD EPYC).", "Our DFT code, HSE06 single point with band energies (2 atoms, 432 k-points, bands at 1 k-point): 4 s on 16 vCPUs (AMD EPYC).", "Our DFT code, r²SCAN single point with band energies (2 atoms, 10×10×10 k-mesh, bands at 4 k-points): 3 s on 4 vCPUs (AMD EPYC).", "Our DFT code, r²SCAN DFPT Γ-point phonons, permittivity and Born charges with their ground state (2 atoms, 432 k-points, further k-points of its own for the field's response): 5 s on 4 vCPUs (AMD EPYC).", "pydefect, finite-size charge corrections, 23 runs: 2 to 3 s each on 4 vCPUs (Intel Xeon), summing to 47 s.", "Its runs, timed or not, include those on the perfect crystal, and any on an element, but not those behind its hull of competing phases."]}}